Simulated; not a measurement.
{"formula": "KGd2CuSe4", "space_group": "Cmcm", "property": "electronic permittivity and Born charges", "method": {"name": "HSE06 perturbation theory, with the ions held, on the structure from r²SCAN+rVV10, in its magnetic order", "program": "dft", "known_error": "In our tests of HSE06 on 15 magnetic insulators, beside four in which it gave no value or didn't finish, the electronic permittivity was typically 6% from the measured one, and no crystal's mean error was much over 10%, except in two compounds of Eu, whose values were 20 and 51% too high."}, "notes": ["The structure's stability wasn't tested in HSE06.", "The remaining notes are on the crystal's structure and ground state.", "r²SCAN+rVV10 can choose the wrong magnetic order, or give one to a crystal that really has none."], "caution": "Some of these results are doubtful; see the notes after them.", "values": {"electronic_permittivity": null, "refractive_index": null, "principal_refractive_indices": null, "birefringence": null, "reflectance_below_the_gap": null, "electronic_polarisability_Å3_per_formula_unit": null, "electronic_permittivity_tensor": null, "born_charges_e": null}, "structure": {"cell": {"a": 4.115, "b": 13.994, "c": 14.285}, "sites": [["K", "4c", 0, 0.1108, 0.25], ["Gd", "8f", 0, 0.3652, 0.0639], ["Cu", "4c", 0, 0.8402, 0.25], ["Se", "4a", 0, 0, 0], ["Se", "4c", 0, 0.4357, 0.25], ["Se", "8f", 0, 0.2664, 0.6143]], "relaxed_in": "r²SCAN+rVV10", "starting_structure": "a calculated one from the Materials Project"}, "ground_state": {"method": "r²SCAN+rVV10", "program": "dft", "energy_above_hull_meV_per_atom": 0, "magnetic_order": "antiferromagnetic"}, "notes_on_the_results": {"notes": ["The numbers that follow are only as calculated, and are too unsure to count as results. The response to a field didn't converge with the k-points of our usual mesh, and a run on a finer one gave no result.", "Electronic permittivity ε∞, with the ions held: 6.28 along a, 5.58 along b and 6.41 along c, with a mean of 6.09. Well below the gap and above the vibrations, the mean gives a refractive index of 2.468, and the birefringence is 0.171.", "Born charges in e, as means over directions: K +1.27 (principal values +1.10, +1.20 and +1.50), Gd +3.96 (principal values +3.45, +4.17 and +4.26), Cu +0.55, Se1 −2.82 (principal values −3.67, −3.61 and −1.20), Se2 −2.21 (principal values −3.50, −1.69 and −1.45), Se3 −2.35 (principal values −2.77, −2.45 and −1.82).", "Where the gap without exact exchange is narrow or closed, as it is here, HSE06's electronic permittivity can be far off.", "The remaining notes are on the crystal's structure and ground state.", "At its size, the gap in r²SCAN+rVV10 is typically 20 to 40% too narrow, by our tests, and can be under half the real one."]}, "run_times": {"this_property": ["HSE06 single point (16 atoms, 24 k-points, spin-polarised): 2.5 min on 16 vCPUs (Intel Xeon).", "HSE06 DFPT permittivity and Born charges with their ground state (16 atoms, 24 k-points, spin-polarised): 31 min on 32 vCPUs (AMD EPYC).", "PBEsol single point, 2 runs (16 atoms, spin-polarised): 28 s (24 k-points) and 47 s (96 k-points) on 4 vCPUs (AMD EPYC).", "PBEsol single point with band energies, 2 runs (16 atoms, 96 k-points, spin-polarised): 38 s (bands at 8 k-points) and 74 s (bands at 84 k-points) on 16 vCPUs (Intel Xeon).", "HSE06 DFPT permittivity and Born charges with their ground state, unfinished (16 atoms, 96 k-points, spin-polarised): 10 h on 32 vCPUs (AMD EPYC).", "Together these used 338 vCPU-hours."]}}